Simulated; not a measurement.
{"formula": "Pb(SeO3)2", "space_group": "P2_1/c", "property": "Seebeck coefficient against doping and temperature", "of": {"carriers": "holes"}, "method": {"name": "Boltzmann equation at a constant relaxation time, on r²SCAN's bands with spin–orbit coupling", "program": "The DFT code and BoltzTraP2 26.3.1", "known_error": "In our only tests with gaps over 1 eV in r²SCAN, on three oxides and TiCoSb, whose gaps reach 2.2 eV, it fell short of all 14 measured coefficients, typically by a third. Our checks add no k-points between the lines that a note describes, so a value can occasionally be off by several times what they show, above all where many bands cross near an edge, as in a supercell."}, "notes": ["Each mass is that of one parabolic band with as many holes and the same conductivity or Seebeck coefficient.", "The values without an axis are for grains of all orientations side by side. In so low a symmetry the axes are the conductivity's principal ones, which are found anew at each doping and temperature.", "While one sign of carrier conducts, the coefficient depends on how the relaxation time changes with energy, and not on its length. The second set of values has scattering in proportion to the density of states, which in doped crystals missed measurements by more, nearly always falling short, and sometimes had the wrong sign.", "Doping only moves the Fermi level in the static crystal's bands, which is crude at 10²¹ per cm³. Phonon drag and polarons are left out, and whether the crystal can be so doped or so heated isn't calculated.", "The remaining notes are on the crystal's structure and ground state.", "The gap in r²SCAN is typically 20 to 30% too narrow, by our tests."], "caution": "Some of these results are doubtful; see the notes after them.", "structure": {"cell": {"a": 4.866, "b": 8.874, "c": 7.18, "beta": 110.12}, "sites": [["Pb", "2a", 0, 0, 0], ["Se", "4e", 0.363, 0.1537, 0.6893], ["O", "4e", 0.0824, 0.062, 0.7308], ["O", "4e", 0.276, 0.1618, 0.2086], ["O", "4e", 0.3685, 0.6526, 0.58]], "relaxed_in": "r²SCAN", "starting_structure": "a calculated one from the Materials Project"}, "values": {"net_doping_per_cm3": [1e+18, 1e+19, 1e+20, 1e+21], "seebeck_coefficient_microvolt_per_K": {"300 K": [629, 431, 237, 79], "600 K": [714, 516, 320, 137], "900 K": [764, 566, 368, 178]}, "seebeck_coefficient_with_scattering_by_density_of_states_microvolt_per_K": {"300 K": [585, 387, 194, 35], "600 K": [660, 461, 264, 79], "900 K": [706, 508, 310, 118]}, "seebeck_coefficient_by_axis_microvolt_per_K": {"best conducting": {"300 K": [627, 429, 236, 83], "600 K": [717, 519, 323, 143], "900 K": [766, 568, 370, 180]}, "second": {"300 K": [616, 418, 224, 67], "600 K": [701, 503, 306, 128], "900 K": [755, 557, 359, 172]}, "third": {"300 K": [656, 458, 262, 88], "600 K": [730, 531, 333, 138], "900 K": [773, 575, 377, 183]}}, "conductivity_over_relaxation_time_1e18_per_ohm_m_s": {"300 K": [0.01, 0.1, 1.0, 9.0], "600 K": [0.0087, 0.086, 0.85, 7.4], "900 K": [0.0067, 0.067, 0.67, 5.9]}, "conductivity_over_relaxation_time_by_axis_1e18_per_ohm_m_s": {"best conducting": {"300 K": [0.013, 0.12, 1.2, 11], "600 K": [0.011, 0.11, 1.0, 9.2], "900 K": [0.0084, 0.084, 0.83, 7.4]}, "second": {"300 K": [0.012, 0.12, 1.2, 8.8], "600 K": [0.0091, 0.09, 0.88, 7.1], "900 K": [0.0067, 0.067, 0.66, 5.6]}, "third": {"300 K": [0.0062, 0.063, 0.65, 7.3], "600 K": [0.0063, 0.063, 0.63, 5.8], "900 K": [0.0052, 0.052, 0.51, 4.6]}}, "undoped_seebeck_coefficient_microvolt_per_K": {"900 K": -785}, "undoped_seebeck_coefficient_with_scattering_by_density_of_states_microvolt_per_K": {"900 K": -1023}, "undoped_seebeck_coefficient_by_axis_microvolt_per_K": {"best conducting": {"900 K": -881}, "second": {"900 K": -843}, "third": {"900 K": null}}, "undoped_conductivity_over_relaxation_time_1e18_per_ohm_m_s": {"900 K": 8.3e-05}, "undoped_conductivity_over_relaxation_time_by_axis_1e18_per_ohm_m_s": {"best conducting": {"900 K": 0.00012}, "second": {"900 K": 9.4e-05}, "third": {"900 K": null}}, "undoped_carriers_of_each_sign_per_cm3": {"900 K": 2100000000000000.0}, "fermi_level_below_the_valence_band_top_eV": {"300 K": [-0.13, -0.07, 0.0, 0.11], "600 K": [-0.31, -0.19, -0.07, 0.08], "900 K": [-0.52, -0.34, -0.16, 0.04]}, "conductivity_mass_in_electron_masses": {"300 K": [2.7, 2.7, 2.8, 3.1], "600 K": [3.3, 3.3, 3.3, 3.8], "900 K": [4.2, 4.2, 4.2, 4.8]}, "seebeck_mass_in_electron_masses": {"300 K": [2.9, 2.9, 2.8, 2.7], "600 K": [2.8, 2.8, 2.8, 2.7], "900 K": [2.7, 2.7, 2.7, 2.6]}, "highest_power_factor_over_relaxation_time_1e10_W_per_m_K2_s": {"300 K": 7.0, "600 K": 14, "900 K": 19}, "doping_at_that_power_factor_per_cm3": {"300 K": 3e+20, "600 K": 7e+20, "900 K": 1e+21}, "seebeck_coefficient_at_that_power_factor_microvolt_per_K": {"300 K": 147, "600 K": 168, "900 K": 178}, "gap_of_these_bands_eV": 1.9}, "ground_state": {"method": "r²SCAN", "program": "dft", "energy_above_hull_meV_per_atom": 94, "magnetic_order": "none"}, "notes_on_the_results": {"notes": ["The bands have a gap of 1.90 eV, against a gap of 1.88 eV without spin–orbit coupling.", "Within 0.3 eV of their top, the valence bands have maxima at Γ (one valley).", "The sums count the calculated bands' states within 1.2 eV of the band edges, with BoltzTraP2's limit on the Fermi function's argument (fd._FD_XMAX) set to 60. For the second set, our script finds the mean squared velocity at each energy in bins of 0.005 meV, on up to eight randomly shifted k-meshes.", "BoltzTraP2 interpolated the bands from 908 k-points that symmetry leaves distinct, and misses further points near the edges by about 1 meV. The crystal's lattice planes lie up to 8.9 Å apart, so each k-point near a band edge was put on a line of 12 across the zone, at right angles to those planes. As a check, the sums were repeated with lines of half as many, and with a Fourier series that is smoother from one line to the next, each time with other random shifts. That changes the given tables of Seebeck coefficients and conductivities by 3% or less, with a coefficient's size taken as at least 86 μV/K and at most 500. Any that it changes by over 5%, or doesn't give, is null, as is an axis's coefficient wherever its conductivity is. So is any mass or power factor that rests on one, or itself changes by over 10%, or whose best doping isn't settled.", "The undoped values hang on the gap, and the coefficient above all on the assumption that electrons and holes have the same relaxation time. At 900 K they hold only for a perfect crystal, since a real one's defects can outnumber so few carriers. At 300 and 600 K so few carriers cross the gap that they aren't given.", "The highest power factor is sought among the dopings of 10¹⁷ to 10²¹ per cm³ that give the coefficient the carriers' own sign, and leave the Fermi level within 0.5 eV of the gap. At 900 K it is still rising at one of those limits."]}, "run_times": {"this_property": ["r²SCAN+SOC single point with band energies, 3 runs (18 atoms, 40 k-points): from 19 s (bands at 52 k-points) to 83 s (bands at 204 k-points) on 16 vCPUs, summing to 2.5 min.", "r²SCAN+SOC single point with band energies, 3 runs (18 atoms, 40 k-points): from 2.3 min (bands at 193 k-points) to 4.5 min (bands at 194 k-points) on 16 vCPUs (Intel Xeon), summing to 9.2 min.", "BoltzTraP2, band interpolation and Boltzmann transport, 3 runs (18 atoms, 14 bands): from 12 s (635 irreducible k-points) to 20 s (908 irreducible k-points) on 4 vCPUs (AMD EPYC), summing to 46 s.", "BoltzTraP2, band interpolation and search for valleys (18 atoms, 14 bands, 333 irreducible k-points): 4 s on 4 vCPUs (Intel Xeon).", "Together these used 3.2 vCPU-hours."]}}